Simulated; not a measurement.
{"formula": "K4(O2)Br3", "space_group": "C2/c", "property": "Bader charges", "method": {"name": "r²SCAN+rVV10, with Bader's analysis of the density", "program": "our DFT code", "known_error": "In our tests on over 100 crystals, our DFT code's and VASP's mean charges of an element differed by 0.01 e in the median, and by about 0.3 e at most, in perchlorates, where our DFT code's match a calculation with all the electrons."}, "notes": ["A Bader charge is not an oxidation state: in a salt it's usually smaller, and in an alloy it also counts how the atoms share the space.", "Our own script averages the atoms' charges, and gives any maximum of the density on a bond between two like atoms of a non-metal or metalloid to those atoms.", "The remaining notes are on the crystal's structure and ground state.", "Where the moments lie on non-metals, the gap in r²SCAN+rVV10 can be far narrower than a hybrid functional's.", "r²SCAN+rVV10 can choose the wrong magnetic order, or give one to a crystal that really has none."], "caution": "The crystal's structure or ground state is in some doubt; see the notes after the results.", "values": {"mean_charges_e": {"K": 0.85, "O": -0.45, "Br": -0.83}, "mean_basin_volumes_Å3": {"K": 21.4, "O": 16.8, "Br": 45.8}}, "structure": {"cell": {"a": 15.347, "b": 8.646, "c": 8.018, "beta": 92.75}, "sites": [["K", "8f", 0.0564, 0.2239, 0.0159], ["K", "8f", 0.2223, 0.427, 0.2812], ["O", "8f", 0.2223, 0.2955, 0.9563], ["Br", "4e", 0, 0.5151, 0.25], ["Br", "8f", 0.1322, 0.1122, 0.4053]], "relaxed_in": "r²SCAN+rVV10", "starting_structure": "a calculated one from the Alexandria database"}, "ground_state": {"method": "r²SCAN+rVV10", "program": "our DFT code", "energy_above_hull_meV_per_atom": 53, "magnetic_order": "ferromagnetic", "kind_of_order_is_decided_in_this_method": false}, "notes_on_the_results": {"notes": ["The basins leave out 3% of the cell, where the density is under 0.001 electrons per bohr³.", "The remaining notes are on the crystal's structure and ground state.", "The magnetic order is undecided, since the lowest states are too close to rank with confidence."]}, "run_times": {"this_property": ["Our DFT code, r²SCAN+rVV10 single point with Bader charges (18 atoms, 84 k-points, spin-polarised): 70 s on 16 vCPUs (Intel Xeon)."]}}